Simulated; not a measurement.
{"material": "a (001) superlattice of rutile TiO₂ and SiO₂, with 7 and 1 planes of cations in turn, stress-free", "wanted": "its permittivity, soft modes and gap, as a capacitor's dielectric", "series": ["a (001) superlattice of rutile TiO₂ and another oxide, with 7 and 1 planes of cations in turn, stress-free: that oxide changes", "a (001) superlattice of rutile TiO₂ and SiO₂, stress-free: the number of planes of each changes", "a (hkl) superlattice of rutile TiO₂ and SiO₂, with 7 and 1 planes of cations in turn, stress-free: the layers' plane changes"], "method": "Plane-wave PAW DFT in VASP 6.6.1 (a patched build, r10), at 0 K and without spin, in a neutral periodic cell, Ti₇SiO₁₆. It has a cutoff of 600 eV, mostly the GW potentials, a correction for Pulay stress, and 16 k-points, moved a quarter of a step off Γ. The learned potential PET-MAD searched for distortions from 34 shaken starts, and PBEsol relaxed its lowest minimum. Each functional relaxed the atoms and the lattice itself, and went on downhill wherever a vibration at Γ was unstable, alone or with a strain, whose stiffness was taken from the learned potential. So only distortions with this cell's period were tried. Force constants are by central differences: along all 69 directions in PBEsol, and along the soft and polar ones (13 in r²SCAN+rVV10 and 13 in the LDA) in the others, with PBEsol's between the rest. Optical permittivities and Born charges are by perturbation theory, which VASP doesn't have for meta-GGAs. So each permittivity that is labelled r²SCAN+rVV10 has that functional's structure and forces, but PBEsol's optical part and Born charges on that structure. For fields of 1 MV/cm, the atoms are relaxed at fixed strain under the field's forces on their zero-field Born charges, with the symmetry that the field leaves. Gaps are on a finer mesh through Γ. A hybrid's is for the r²SCAN+rVV10 structure, as PBEsol's gap there plus the hybrid's change from it on a coarse mesh. The dielectric-dependent hybrid is PBE0 with its share of exact exchange set to 1 over PBEsol's mean optical permittivity there.", "definitions": "Permittivities are relative and at fixed strain, for one domain with classical ions at 0 K, and have no part from moving walls, hopping defects or carriers. a, b and c are the conventional axes of the ideal rutile structure, as this cell deforms them. Where it shears them, values along a, b and c are along the three perpendicular directions that lie nearest to them. A mean is a third of the trace. A numerical range is for every force constant being 0.1 eV/Å² stiffer or softer, and a permittivity is given as over a value where a direction that carries a dipole is too flat to resolve. The permittivity between two fields is the change in electric displacement over the change in field, each applied to the relaxed cell. An axis's soft mode is the lowest transverse vibration that gives at least a tenth of the ions' permittivity along it, or else the one that gives most. Where several give about a tenth, a slight change in the forces can change which that is. A negative frequency is an imaginary one. A polar distortion is one that allows a polarisation which the ions on their ideal sites wouldn't, and may be only a dopant's off-centring. Shifts are from the nearest ideal sites, less the anions' mean shift. Their polarisation has no part from the electrons, and includes that of the atoms that move around a dopant or vacancy, which isn't ferroelectricity. Space groups hold within 0.012 Å, and coordinations are Hoppe's effective ones. A cell's framework is the bonds of the cations on Ti's sites, up to 1.3 times each one's mean length. The cell counts as its phase while it keeps most of the ideal framework's bonds, gains few others, and keeps roughly its shape, so it may be tilted, distorted, or rebuilt around a dopant.", "known_errors": ["Against measurements, where the first method is judged by marks that were set beforehand. In these checks alone, a cell with any polar distortion counts as having a 1/ε of 0, since none of the measured crystals is ferroelectric.", "1/ε of rutile, anatase, SnO₂ and GeO₂ at room temperature, in r²SCAN+rVV10, PBEsol and the LDA: 7 values are off by a mean 27%, 31% and 21%, or with signs −23%, −31% and −19% (mark 20%). That misses.", "1/ε of rutile, titanates and BaZrO₃ under 50 K, in r²SCAN+rVV10, PBEsol and the LDA: 6 values are off by a mean 32%, 49% and 31%, or with signs −27%, −49% and −2.7% (mark 20%). That misses.", "1/ε between undoped oxides or their axes, in r²SCAN+rVV10, PBEsol and the LDA: 20 changes are off by 23%, 24% and 26% of their mean size (mark 50%); the sign is right in 20, 20 and 20 of 20 (mark 80%). That passes. Scored again afterwards, with each polar cell's own permittivity: 20 changes are off by 24%, 26% and 26% of their mean size; the sign is right in 20, 19 and 20 of 20.", "SrTiO₃'s permittivity between ±1 MV/cm at room temperature, from a fit that is probably extrapolated, and which of two directions in rutile a field lowers more, in r²SCAN+rVV10, PBEsol and the LDA: 1 value is off by 39%, 54% and 17%, or with signs 39%, 54% and 17% (mark 30%); the sign is right in 1, 1 and 1 of 1 (mark 100%). That misses.", "Undoped oxides' soft modes at room temperature, in r²SCAN+rVV10, PBEsol and the LDA: 11 values are off by a mean 17%, 27% and 15%, or with signs −14%, −27% and −9% (mark 15%). That misses.", "Undoped oxides' lattice constants at room temperature, in r²SCAN+rVV10, PBEsol and the LDA: 12 values are off by a mean 0.2%, 0.3% and 1.2%, or with signs −0.2%, −0.3% and −1.2% (mark 0.5%). That passes.", "Undoped oxides' optical permittivity, which for the first method is PBEsol's on its structure, in r²SCAN+rVV10, PBEsol and the LDA: 7 values are off by a mean 15%, 16% and 15%, or with signs 15%, 16% and 15% (mark 10%). That misses.", "Undoped oxides' gaps, mostly optical ones, in HSE06, the dielectric-dependent hybrid, r²SCAN+rVV10, PBEsol and the LDA: 18 values are off by a mean 8%, 6%, 29%, 42% and 40%, or with signs −2.6%, 3.0%, −29%, −42% and −40% (mark 10%); 11 changes are off by 38%, 20%, 38%, 48% and 43% of their mean size (mark 50%); the sign is right in 10, 11, 10, 9 and 10 of 11 (mark 80%). That passes.", "No superlattice has a check against measurements.", "Undoped rutile TiO₂ is much too soft here. Its permittivity in r²SCAN+rVV10 is about 270 along a and 440 along c, against a measured 90 and 167 at room temperature, and 115 and 251 at 4 K (Samara and Peercy). So it probably turns polar too readily with strain or dopants. In PBEsol even the stress-free crystal distorts, by its vibration at (½, ½, ¼), which the real one doesn't.", "A ferroelectric cell's permittivity is that of one frozen domain. So a dopant or strain that makes it more polar can lower it here, and yet raise it at room temperature, by bringing the Curie point nearer. No such permittivity has a check against measurements.", "A finer k-mesh moved a soft mode's force constant by up to 0.1 eV/Å² in rutile, anatase and SrTiO₃, which is about 3% of a permittivity of 100, and 30% of one of 1,000. Equivalent axes can differ by as much. Four cases were repeated whole on finer meshes, which moved their gaps by under 1%.", "In the first 63 repeats in Quantum ESPRESSO, with other potentials, PBEsol's 1/ε differed by a median 3%. Soft crystals differed more: KTaO₃'s permittivity was about 330 here and 2,500 there, and BaO's 109 and 75.", "The learned potential slightly favours polar forms. Of the first 135 cells that were searched again from another seed, two ended lower, by 1 and 4 meV per formula unit. "], "static_permittivity_normal_to_the_layers": {"r²SCAN+rVV10": 130, "PBEsol": 161, "LDA": 134}, "static_permittivity_along_a_b_c": {"r²SCAN+rVV10": [104, 104, 130], "PBEsol": [110, 110, 161], "LDA": [101, 101, 134]}, "mean_static_permittivity": {"r²SCAN+rVV10": 113, "PBEsol": 127, "LDA": 112}, "principal_static_permittivities": {"r²SCAN+rVV10": [94.2, 106, 138], "PBEsol": [88.9, 126, 167], "LDA": [96.4, 97.3, 143]}, "optical_permittivity_along_a_b_c": {"PBEsol on the r²SCAN+rVV10 structure": [6.78, 6.78, 8.08], "PBEsol": [6.67, 6.67, 8.01], "LDA": [6.85, 6.85, 8.12]}, "normal to the layers": {"static_permittivity's_numerical_range": {"r²SCAN+rVV10": [126, 135], "PBEsol": [155, 169], "LDA": [130, 139]}, "permittivity_between_fields_of_±1_MV_per_cm": {"r²SCAN+rVV10": 125, "PBEsol": 146, "LDA": 128}, "polarisation_gained_in_each_field_uC_per_cm2": {"r²SCAN+rVV10": [11.02, 11.02], "PBEsol": [12.83, 12.83], "LDA": [11.27, 11.27]}, "energy_stored_in_each_field_J_per_cm3": {"r²SCAN+rVV10": [5.4, 5.4], "PBEsol": [6.06, 6.06], "LDA": [5.51, 5.51]}}, "soft_mode_along_a_b_c_per_cm": {"r²SCAN+rVV10": [87, 87, 125], "PBEsol": [76, 76, 112], "LDA": [90, 90, 124]}, "its_share_of_the_ions'_permittivity": {"r²SCAN+rVV10": [0.11, 0.11, 0.47], "PBEsol": [0.12, 0.12, 0.58], "LDA": [0.13, 0.13, 0.5]}, "the_cell's_lowest_and_highest_optical_vibration_per_cm": {"PBEsol": [76, 810]}, "gap_eV": {"r²SCAN+rVV10": 2.13, "PBEsol": 1.79, "LDA": 1.72, "HSE06": 3.34, "dielectric-dependent hybrid": 3.05}, "dielectric-dependent_hybrid's_share_of_exact_exchange": 0.139, "space_group": {"r²SCAN+rVV10": "C2/m", "PBEsol": "C2/m", "LDA": "C2/m"}, "a_b_c_A": {"r²SCAN+rVV10": [4.536, 4.536, 2.922], "PBEsol": [4.548, 4.548, 2.914], "LDA": [4.505, 4.505, 2.895]}, "angles_deg": {"r²SCAN+rVV10": [90.1, 90.1, 89.9], "PBEsol": [90.1, 90.1, 89.7], "LDA": [90.1, 90.1, 90.0]}, "volume_per_formula_unit_A3": {"r²SCAN+rVV10": 30.07, "PBEsol": 30.14, "LDA": 29.37}, "mean_polar_shift_of_Ti_along_a_b_c_A": {"r²SCAN+rVV10": [0.0, 0.0, 0.0], "PBEsol": [0.0, 0.0, 0.0], "LDA": [0.0, 0.0, 0.0]}, "what_explains_them_in_r²SCAN+rVV10": {"by_element": {"Ti": {"mean_bond_A": 1.947, "shortest_bond_A": 1.883, "coordination": 5.9, "largest_shift_A": 0.14, "mean_PBEsol_born_charge_along_a_b_c_e": [5.96, 5.96, 7.21]}, "Si": {"mean_bond_A": 1.803, "shortest_bond_A": 1.775, "coordination": 5.9, "largest_shift_A": 0.0, "mean_PBEsol_born_charge_along_a_b_c_e": [4.66, 4.66, 5.53]}, "O": {"largest_shift_A": 0.16, "mean_PBEsol_born_charge_along_a_b_c_e": [-2.9, -2.9, -3.5]}}, "framework's_bonds": {"ideal": 48, "lost": 0, "new": 0}, "valence_edge": {"over_the_mean_potential_at_the_oxygen_cores_eV": 122.95, "elements'_shares": {"O": 0.97}}, "conduction_edge": {"over_the_mean_potential_at_the_oxygen_cores_eV": 125.09, "elements'_shares": {"Ti": 0.92, "O": 0.07}}}, "changes": {"from": "rutile TiO₂, stress-free", "1000 over the mean static permittivity": {"r²SCAN+rVV10": 5.8, "PBEsol": 5.8, "LDA": 4.8, "methods_agree_on_the_sign": "yes"}, "the gap, in eV": {"r²SCAN+rVV10": -0.08, "PBEsol": -0.08, "LDA": -0.12, "HSE06": -0.06, "dielectric-dependent hybrid": 0.05, "methods_agree_on_the_sign": "no"}}, "r²SCAN+rVV10_structure": {"cell_A": [[4.536, 0.005, -0.004], [0.005, 4.536, -0.004], [-0.01, -0.01, 11.69]], "fractional_positions": {"Ti": "0.9837 0.9837 0.9955; 0.4798 0.4798 0.1197; 0.9885 0.9885 0.2482; 0.5000 0.5000 0.3750; 0.0115 0.0115 0.5018; 0.5202 0.5202 0.6303; 0.0163 0.0163 0.7545", "Si": "0.5000 0.5000 0.8750", "O": "0.3127 0.3127 0.9871; 0.6859 0.6859 0.9876; 0.1938 0.8030 0.1215; 0.8030 0.1938 0.1215; 0.3019 0.3019 0.2482; 0.6934 0.6934 0.2468; 0.1963 0.8037 0.3750; 0.8037 0.1963 0.3750; 0.3066 0.3066 0.5032; 0.6981 0.6981 0.5018; 0.1970 0.8062 0.6285; 0.8062 0.1970 0.6285; 0.3141 0.3141 0.7624; 0.6873 0.6873 0.7629; 0.2079 0.7921 0.8750; 0.7921 0.2079 0.8750"}}, "run_times": ["a search with the learned potential PET-MAD (24 atoms): 117 s on 16 vCPUs (AMD EPYC).", "PBEsol relaxation in VASP, 2 runs (24 atoms): 166 to 220 s each on 16 vCPUs (AMD EPYC).", "PBEsol forces on displaced atoms in VASP, 4 runs (24 atoms): 742 to 878 s each on 16 vCPUs (AMD EPYC).", "r²SCAN+rVV10 relaxation in VASP (24 atoms): 1,082 s on 16 vCPUs (AMD EPYC).", "PBEsol permittivity and Born charges by perturbation theory in VASP, 2 runs (24 atoms): 978 to 1,356 s each on 16 vCPUs (AMD EPYC, Intel Xeon).", "r²SCAN+rVV10 forces on displaced atoms in VASP, 4 runs (24 atoms): 495 to 1,061 s each on 16 vCPUs (AMD EPYC).", "r²SCAN+rVV10 relaxation under constant forces in VASP (24 atoms): 1,288 s on 16 vCPUs (AMD EPYC).", "r²SCAN+rVV10 levels on a fine mesh in VASP (24 atoms): 526 s on 16 vCPUs (AMD EPYC).", "PBEsol relaxation under constant forces in VASP (24 atoms): 246 s on 16 vCPUs (AMD EPYC).", "PBEsol levels on a fine mesh in VASP, 2 runs (24 atoms): 281 to 311 s each on 16 vCPUs (AMD EPYC).", "LDA relaxation in VASP (24 atoms): 369 s on 16 vCPUs (AMD EPYC).", "LDA forces on displaced atoms in VASP, 2 runs (24 atoms): 417 to 519 s each on 16 vCPUs (AMD EPYC).", "LDA permittivity and Born charges by perturbation theory in VASP (24 atoms): 697 s on 16 vCPUs (AMD EPYC).", "LDA relaxation under constant forces in VASP (24 atoms): 346 s on 16 vCPUs (AMD EPYC).", "LDA levels on a fine mesh in VASP (24 atoms): 312 s on 16 vCPUs (AMD EPYC).", "HSE06 single point in VASP (24 atoms): 615 s on 32 vCPUs (AMD EPYC).", "dielectric-dependent hybrid single point in VASP (24 atoms): 651 s on 32 vCPUs (AMD EPYC)."]}